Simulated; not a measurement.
{"formula": "C12H12O7", "space_group": "P-1", "property": "spin–orbit splittings at the band edges", "method": {"name": "r²SCAN with spin–orbit coupling", "program": "dft", "known_error": "In our tests on 11 semiconductors with no atom heavier than tellurium, r²SCAN's split-off energies were typically 5% under the measured ones (in Carrier and Wei, arXiv:cond-mat/0403409), while its gaps are usually too narrow, and its spin splittings have had only one test against measurement (Sakano et al., arXiv:1205.3005)."}, "notes": ["The bands, and so the gap, were made self-consistent with spin–orbit coupling, with no atom moved.", "The crystal has an inversion, which with time reversal keeps every level twofold, so no band's spins are split.", "Coordinates of k are in the reciprocal axes of the conventional cell.", "The remaining notes are on the crystal's structure and ground state.", "In a crystal of molecules, the gap in r²SCAN+rVV10 was typically 35 to 45% narrower than by G₀W₀ in our tests."], "values": {"r²SCAN_gap_without_the_coupling_eV": 3.34, "r²SCAN_gap_with_the_coupling_eV": 3.34, "valence_top_at": "zone-boundary point k = (0.5, 0.5, 0.5)", "conduction_bottom_at": "zone-boundary point k = (0.5, 0.5, 0.5)", "valence_spin_splitting_meV": 0, "valence_spin_splitting_coefficient_α_eV_Å": 0, "conduction_spin_splitting_meV": 0, "conduction_spin_splitting_coefficient_α_eV_Å": 0}, "structure": {"cell": {"a": 4.989, "b": 7.662, "c": 14.872, "alpha": 88.29, "beta": 84.86, "gamma": 73.35}, "sites": [["C", "2i", 0.0206, 0.4157, 0.1577], ["C", "2i", 0.0295, 0.961, 0.2424], ["C", "2i", 0.0692, 0.8486, 0.7732], ["C", "2i", 0.1241, 0.2071, 0.4327], ["C", "2i", 0.1355, 0.1161, 0.6969], ["C", "2i", 0.1459, 0.6532, 0.5377], ["C", "2i", 0.2332, 0.4534, 0.0873], ["C", "2i", 0.292, 0.8365, 0.1994], ["C", "2i", 0.3182, 0.7439, 0.7292], ["C", "2i", 0.3865, 0.0151, 0.6535], ["C", "2i", 0.454, 0.8984, 0.1214], ["C", "2i", 0.4763, 0.8277, 0.6701], ["H", "2i", 0.0352, 0.4831, 0.2205], ["H", "2i", 0.0609, 0.2613, 0.6842], ["H", "2i", 0.0702, 0.0923, 0.4044], ["H", "2i", 0.1917, 0.5274, 0.8631], ["H", "2i", 0.2379, 0.1571, 0.4923], ["H", "2i", 0.3049, 0.6335, 0.006], ["H", "2i", 0.3182, 0.9569, 0.0679], ["H", "2i", 0.3952, 0.5982, 0.7395], ["H", "2i", 0.3739, 0.2162, 0.9042], ["H", "2i", 0.4808, 0.6273, 0.458], ["H", "2i", 0.4641, -0.0076, 0.8583], ["H", "2i", 0.5118, 0.0819, 0.6099], ["O", "2i", 0.0921, 0.2246, 0.1687], ["O", "2i", 0.1488, 0.6153, 0.0504], ["O", "2i", 0.2181, 0.4979, 0.5682], ["O", "2i", 0.2824, 0.2858, 0.369], ["O", "2i", 0.294, 0.7203, 0.4762], ["O", "2i", 0.3728, 0.679, 0.2273], ["O", "2i", 0.4611, 0.3425, 0.068]], "relaxed_in": "r²SCAN+rVV10", "starting_structure": "a measured one from the Crystallography Open Database"}, "ground_state": {"method": "r²SCAN+rVV10", "program": "dft", "energy_above_hull_meV_per_atom": 213, "magnetic_order": "none"}, "notes_on_the_results": {"notes": ["Without the coupling, neither edge is a threefold level that lies clear of the other bands, so no split-off energy is given.", "The remaining notes are on the crystal's structure and ground state.", "Its volume ends 8% smaller than in the measured structure from which it began. The calculation leaves out thermal and zero-point expansion."]}, "run_times": {"this_property": ["r²SCAN single point, 2 runs (62 atoms): 6 s (24 k-points) and 12 s (80 k-points) on 16 vCPUs (AMD EPYC).", "r²SCAN single point with band energies, 2 runs (62 atoms, 24 k-points): 7 s (bands at 7 k-points) and 45 s (bands at 83 k-points) on 16 vCPUs.", "r²SCAN+SOC single point with band energies (62 atoms, 24 k-points, with a search for the band edges over many further k-points): 14 s on 16 vCPUs (AMD EPYC).", "Together these used 22 vCPU-minutes."]}}